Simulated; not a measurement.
{"material": "amorphous Sr₀.₇Y₀.₃O₁.₁₅ on GaN", "family": "amorphous insulators on GaN and silicon carbide", "design": {"channel": "GaN", "host": "Sr", "guest": "Y", "share": 0.3, "nitrogen": 0}, "what": "one periodic stack of partly crystallised Sr₀.₇Y₀.₃O₁.₁₅ and GaN(0001), with two interfaces", "formula": "Ga120Sr33Y14H18N120O63", "method": "Quenched from the melt with the learned potential PET-MAD, and partly relaxed in r²SCAN with the channel's inner planes held. The barriers use this stack's line-up, HSE06 edges for the channel, and dielectric-dependent PBE0 edges for the vibrating glass. The channel is two mirrored halves, whose backs are capped with hydrogen and face each other across a gap.", "check_against_measurements": {"summary": "Barriers for holes were compared with 18 photoemission values from three groups, mostly of simple oxides on GaN. A change of insulator within one group's values was 0.63 eV off, against 1.03 eV for predicting no change, but among the metal oxides alone it was hardly better than predicting no change. Barriers for electrons failed the same check (1.6 eV off, no better than no change), and oxynitrides, the interface's own dipole and the other properties are unchecked.", "properties": {"barrier for holes": {"bar": "missed, with an error in a change of 0.63 eV, where 0.5 was allowed and predicting no change gives 1.03", "least_change_taken_as_resolved": "0.65 eV"}}, "failed": {"barrier for electrons": "an error in a change of 1.63 eV, against a bar of 0.50 and 1.60 for predicting no change"}}, "known_limit": "Against 12 measured cases on GaN and SiC, ten of this method's conduction edges were within about 0.8 eV, as often high as low. MgO's was about 3 eV too low, and that of an oxide of Al and Ti 1.5 eV too high. So a change in the barrier for electrons between insulators was no better than predicting none.", "caveats": ["By our own rule, a cell is partly crystallised if its cations' strongest Bragg peak is over half a perfect crystal's. Glassy ones have 0.15 to 0.4 of it, and some lie between.", "The hybrid's gaps of these glasses can miss those of real films by about 2 eV either way. Silica's is 9.9 eV against a measured 8.9 (Afanas'ev and Stesmans, 2000), and MgO's barriers on GaN are 2.3 eV for holes and 0.1 for electrons, against a measured 1.2 and 2.8 (Supardan and colleagues, 2019)."], "quench_ps": 13.8, "partly_crystallised": true, "strongest_bragg_peak_of_the_cations": 0.559, "barriers_ev": {"electrons": 1.6, "holes": -0.084}, "r2scan_gap_at_one_k_point_ev": 1.395, "largest_force_left_ev_angstrom": 0.041, "structure_from_learned_potential": {"lattice_angstrom": [[9.567, 5.524, 0.0], [-9.567, 5.524, 0.0], [0.0, 0.0, 49.251]], "sites_fractional": [["Ga", 0.9967, 0.5095, 0.5709], ["Ga", 0.178, 0.842, 0.5704], ["Ga", 0.9915, 0.9938, 0.5725], ["Ga", 0.1681, 0.3361, 0.5627], ["Ga", 0.3246, 0.6569, 0.5717], ["Ga", 0.3306, 0.1803, 0.5732], ["Ga", 0.5126, 0.5076, 0.5733], ["Ga", 0.6647, 0.8473, 0.5722], ["Ga", 0.4999, 0.0011, 0.5589], ["Ga", 0.6602, 0.3278, 0.5721], ["Ga", 0.833, 0.6686, 0.561], ["Ga", 0.8441, 0.1744, 0.5724], ["N", 0.1667, 0.67, 0.5567], ["N", 0.3371, 0.0149, 0.5562], ["N", 0.1577, 0.162, 0.557], ["N", 0.3416, 0.5, 0.5569], ["N", 0.4903, 0.8265, 0.5562], ["N", 0.5008, 0.3376, 0.5578], ["N", 0.6694, 0.6803, 0.5569], ["N", 0.8338, 0.0056, 0.5572], ["N", 0.6735, 0.1681, 0.5568], ["N", 0.8241, 0.4953, 0.556], ["N", 0.006, 0.8353, 0.5568], ["N", 0.0033, 0.3445, 0.5567], ["Ga", 0.1669, 0.6669, 0.5175], ["Ga", 0.3308, 0.0021, 0.5162], ["Ga", 0.1656, 0.1641, 0.5169], ["Ga", 0.3365, 0.5017, 0.5168], ["Ga", 0.499, 0.8291, 0.5162], ["Ga", 0.5, 0.3339, 0.5183], ["Ga", 0.6641, 0.668, 0.5167], ["Ga", 0.8335, 0.0008, 0.5179], ["Ga", 0.6712, 0.1704, 0.5164], ["Ga", 0.8322, 0.4971, 0.5162], ["Ga", 0.003, 0.8361, 0.5165], ["Ga", 0.9987, 0.3345, 0.5166], ["N", 0.0, 0.5, 0.504], ["N", 0.1667, 0.8333, 0.504], ["N", 0.0, 0.0, 0.504], ["N", 0.1667, 0.3333, 0.504], ["N", 0.3333, 0.6667, 0.504], ["N", 0.3333, 0.1667, 0.504], ["N", 0.5, 0.5, 0.504], ["N", 0.6667, 0.8333, 0.504], ["N", 0.5, 0.0, 0.504], ["N", 0.6667, 0.3333, 0.504], ["N", 0.8333, 0.6667, 0.504], ["N", 0.8333, 0.1667, 0.504], ["Ga", 0.0, 0.5, 0.4642], ["Ga", 0.1667, 0.8333, 0.4642], ["Ga", 0.0, 0.0, 0.4642], ["Ga", 0.1667, 0.3333, 0.4642], ["Ga", 0.3333, 0.6667, 0.4642], ["Ga", 0.3333, 0.1667, 0.4642], ["Ga", 0.5, 0.5, 0.4642], ["Ga", 0.6667, 0.8333, 0.4642], ["Ga", 0.5, 0.0, 0.4642], ["Ga", 0.6667, 0.3333, 0.4642], ["Ga", 0.8333, 0.6667, 0.4642], ["Ga", 0.8333, 0.1667, 0.4642], ["N", 0.1667, 0.6667, 0.4512], ["N", 0.3333, 1.0, 0.4512], ["N", 0.1667, 0.1667, 0.4512], ["N", 0.3333, 0.5, 0.4512], ["N", 0.5, 0.8333, 0.4512], ["N", 0.5, 0.3333, 0.4512], ["N", 0.6667, 0.6667, 0.4512], ["N", 0.8333, 1.0, 0.4512], ["N", 0.6667, 0.1667, 0.4512], ["N", 0.8333, 0.5, 0.4512], ["N", 0.0, 0.8333, 0.4512], ["N", 1.0, 0.3333, 0.4512], ["Ga", 0.1667, 0.6667, 0.4115], ["Ga", 0.3333, 1.0, 0.4115], ["Ga", 0.1667, 0.1667, 0.4115], ["Ga", 0.3333, 0.5, 0.4115], ["Ga", 0.5, 0.8333, 0.4115], ["Ga", 0.5, 0.3333, 0.4115], ["Ga", 0.6667, 0.6667, 0.4115], ["Ga", 0.8333, 1.0, 0.4115], ["Ga", 0.6667, 0.1667, 0.4115], ["Ga", 0.8333, 0.5, 0.4115], ["Ga", 0.0, 0.8333, 0.4115], ["Ga", 1.0, 0.3333, 0.4115], ["N", 0.0, 0.5, 0.3985], ["N", 0.1667, 0.8333, 0.3985], ["N", 0.0, 0.0, 0.3985], ["N", 0.1667, 0.3333, 0.3985], ["N", 0.3333, 0.6667, 0.3985], ["N", 0.3333, 0.1667, 0.3985], ["N", 0.5, 0.5, 0.3985], ["N", 0.6667, 0.8333, 0.3985], ["N", 0.5, 0.0, 0.3985], ["N", 0.6667, 0.3333, 0.3985], ["N", 0.8333, 0.6667, 0.3985], ["N", 0.8333, 0.1667, 0.3985], ["Ga", 0.0, 0.5, 0.3588], ["Ga", 0.1667, 0.8333, 0.3588], ["Ga", 0.0, 0.0, 0.3588], ["Ga", 0.1667, 0.3333, 0.3588], ["Ga", 0.3333, 0.6667, 0.3588], ["Ga", 0.3333, 0.1667, 0.3588], ["Ga", 0.5, 0.5, 0.3588], ["Ga", 0.6667, 0.8333, 0.3588], ["Ga", 0.5, 0.0, 0.3588], ["Ga", 0.6667, 0.3333, 0.3588], ["Ga", 0.8333, 0.6667, 0.3588], ["Ga", 0.8333, 0.1667, 0.3588], ["N", 0.1667, 0.6667, 0.3458], ["N", 0.3333, 1.0, 0.3458], ["N", 0.1667, 0.1667, 0.3458], ["N", 0.3333, 0.5, 0.3458], ["N", 0.5, 0.8333, 0.3458], ["N", 0.5, 0.3333, 0.3458], ["N", 0.6667, 0.6667, 0.3458], ["N", 0.8333, 1.0, 0.3458], ["N", 0.6667, 0.1667, 0.3458], ["N", 0.8333, 0.5, 0.3458], ["N", 0.0, 0.8333, 0.3458], ["N", 1.0, 0.3333, 0.3458], ["H", 0.3333, 1.0, 0.325], ["H", 0.1667, 0.1667, 0.325], ["H", 0.3333, 0.5, 0.325], ["H", 0.5, 0.8333, 0.325], ["H", 0.6667, 0.6667, 0.325], ["H", 0.6667, 0.1667, 0.325], ["H", 0.8333, 0.5, 0.325], ["H", 0.0, 0.8333, 0.325], ["H", 1.0, 0.3333, 0.325], ["Ga", 1.0, 0.4998, 0.0073], ["Ga", 0.1777, 0.8439, 0.9978], ["Ga", 0.9911, 0.99, 0.9979], ["Ga", 0.1794, 0.3265, 0.9979], ["Ga", 0.3256, 0.6584, 0.9984], ["Ga", 0.3345, 0.1666, 0.0077], ["Ga", 0.5123, 0.5134, 0.9978], ["Ga", 0.6696, 0.8322, 0.0086], ["Ga", 0.5121, 0.9964, 0.9981], ["Ga", 0.6573, 0.3222, 0.9976], ["Ga", 0.8476, 0.6597, 0.9974], ["Ga", 0.8421, 0.1781, 0.9978], ["N", 0.1667, 0.6718, 0.0131], ["N", 0.3473, 0.0037, 0.0133], ["N", 0.1601, 0.1543, 0.0138], ["N", 0.3386, 0.4995, 0.012], ["N", 0.4957, 0.8235, 0.0134], ["N", 0.5007, 0.3396, 0.0126], ["N", 0.6833, 0.6701, 0.0135], ["N", 0.8342, 0.0067, 0.013], ["N", 0.671, 0.1655, 0.0125], ["N", 0.8255, 0.4866, 0.0138], ["N", 0.0057, 0.8319, 0.0119], ["N", 0.0143, 0.3369, 0.0127], ["Ga", 0.1684, 0.6693, 0.0532], ["Ga", 0.3349, 0.9984, 0.0532], ["Ga", 0.1639, 0.1651, 0.0534], ["Ga", 0.3341, 0.4999, 0.0518], ["Ga", 0.4973, 0.8323, 0.0534], ["Ga", 0.5025, 0.3364, 0.053], ["Ga", 0.6687, 0.6646, 0.0533], ["Ga", 0.836, 0.0035, 0.0532], ["Ga", 0.6673, 0.1667, 0.0519], ["Ga", 0.8304, 0.4984, 0.0533], ["Ga", 0.0007, 0.8331, 0.0516], ["Ga", 0.0018, 0.3319, 0.053], ["N", 0.0, 0.5, 0.0657], ["N", 0.1667, 0.8333, 0.0657], ["N", 0.0, 0.0, 0.0657], ["N", 0.1667, 0.3333, 0.0657], ["N", 0.3333, 0.6667, 0.0657], ["N", 0.3333, 0.1667, 0.0657], ["N", 0.5, 0.5, 0.0657], ["N", 0.6667, 0.8333, 0.0657], ["N", 0.5, 0.0, 0.0657], ["N", 0.6667, 0.3333, 0.0657], ["N", 0.8333, 0.6667, 0.0657], ["N", 0.8333, 0.1667, 0.0657], ["Ga", 0.0, 0.5, 0.1055], ["Ga", 0.1667, 0.8333, 0.1055], ["Ga", 0.0, 0.0, 0.1055], ["Ga", 0.1667, 0.3333, 0.1055], ["Ga", 0.3333, 0.6667, 0.1055], ["Ga", 0.3333, 0.1667, 0.1055], ["Ga", 0.5, 0.5, 0.1055], ["Ga", 0.6667, 0.8333, 0.1055], ["Ga", 0.5, 0.0, 0.1055], ["Ga", 0.6667, 0.3333, 0.1055], ["Ga", 0.8333, 0.6667, 0.1055], ["Ga", 0.8333, 0.1667, 0.1055], ["N", 0.1667, 0.6667, 0.1185], ["N", 0.3333, 1.0, 0.1185], ["N", 0.1667, 0.1667, 0.1185], ["N", 0.3333, 0.5, 0.1185], ["N", 0.5, 0.8333, 0.1185], ["N", 0.5, 0.3333, 0.1185], ["N", 0.6667, 0.6667, 0.1185], ["N", 0.8333, 1.0, 0.1185], ["N", 0.6667, 0.1667, 0.1185], ["N", 0.8333, 0.5, 0.1185], ["N", 0.0, 0.8333, 0.1185], ["N", 1.0, 0.3333, 0.1185], ["Ga", 0.1667, 0.6667, 0.1582], ["Ga", 0.3333, 1.0, 0.1582], ["Ga", 0.1667, 0.1667, 0.1582], ["Ga", 0.3333, 0.5, 0.1582], ["Ga", 0.5, 0.8333, 0.1582], ["Ga", 0.5, 0.3333, 0.1582], ["Ga", 0.6667, 0.6667, 0.1582], ["Ga", 0.8333, 1.0, 0.1582], ["Ga", 0.6667, 0.1667, 0.1582], ["Ga", 0.8333, 0.5, 0.1582], ["Ga", 0.0, 0.8333, 0.1582], ["Ga", 1.0, 0.3333, 0.1582], ["N", 0.0, 0.5, 0.1712], ["N", 0.1667, 0.8333, 0.1712], ["N", 0.0, 0.0, 0.1712], ["N", 0.1667, 0.3333, 0.1712], ["N", 0.3333, 0.6667, 0.1712], ["N", 0.3333, 0.1667, 0.1712], ["N", 0.5, 0.5, 0.1712], ["N", 0.6667, 0.8333, 0.1712], ["N", 0.5, 0.0, 0.1712], ["N", 0.6667, 0.3333, 0.1712], ["N", 0.8333, 0.6667, 0.1712], ["N", 0.8333, 0.1667, 0.1712], ["Ga", 0.0, 0.5, 0.2109], ["Ga", 0.1667, 0.8333, 0.2109], ["Ga", 0.0, 0.0, 0.2109], ["Ga", 0.1667, 0.3333, 0.2109], ["Ga", 0.3333, 0.6667, 0.2109], ["Ga", 0.3333, 0.1667, 0.2109], ["Ga", 0.5, 0.5, 0.2109], ["Ga", 0.6667, 0.8333, 0.2109], ["Ga", 0.5, 0.0, 0.2109], ["Ga", 0.6667, 0.3333, 0.2109], ["Ga", 0.8333, 0.6667, 0.2109], ["Ga", 0.8333, 0.1667, 0.2109], ["N", 0.1667, 0.6667, 0.2239], ["N", 0.3333, 1.0, 0.2239], ["N", 0.1667, 0.1667, 0.2239], ["N", 0.3333, 0.5, 0.2239], ["N", 0.5, 0.8333, 0.2239], ["N", 0.5, 0.3333, 0.2239], ["N", 0.6667, 0.6667, 0.2239], ["N", 0.8333, 1.0, 0.2239], ["N", 0.6667, 0.1667, 0.2239], ["N", 0.8333, 0.5, 0.2239], ["N", 0.0, 0.8333, 0.2239], ["N", 1.0, 0.3333, 0.2239], ["H", 0.3333, 1.0, 0.2446], ["H", 0.1667, 0.1667, 0.2446], ["H", 0.3333, 0.5, 0.2446], ["H", 0.5, 0.8333, 0.2446], ["H", 0.6667, 0.6667, 0.2446], ["H", 0.6667, 0.1667, 0.2446], ["H", 0.8333, 0.5, 0.2446], ["H", 0.0, 0.8333, 0.2446], ["H", 1.0, 0.3333, 0.2446], ["O", 0.0955, 0.692, 0.7726], ["O", 0.6845, 0.4952, 0.8608], ["Sr", 0.519, 0.5894, 0.754], ["Sr", 0.5019, 0.3467, 0.6419], ["O", 0.9751, 0.4821, 0.7152], ["Sr", 0.5681, 0.2608, 0.8751], ["O", 0.7914, 0.3586, 0.9098], ["Y", 0.2469, 0.6073, 0.8808], ["O", 0.4023, 0.1029, 0.6596], ["O", 0.3514, 0.8116, 0.8507], ["Y", 0.1664, 0.6819, 0.6309], ["Sr", 0.26, 0.3161, 0.7101], ["O", 0.6041, 0.1466, 0.7178], ["O", 0.8991, 0.2129, 0.6083], ["O", 0.0454, 0.7603, 0.6543], ["O", 0.5497, 0.9665, 0.9629], ["Y", 0.8114, 0.2874, 0.8046], ["O", 0.6438, 0.2801, 0.6079], ["O", 0.3824, 0.807, 0.6544], ["Sr", 0.6283, 0.4762, 0.8141], ["O", 0.3875, 0.034, 0.7703], ["O", 0.1359, 0.4088, 0.9079], ["O", 0.4517, 0.7141, 0.7853], ["O", 0.7243, 0.0556, 0.7905], ["O", 0.8637, 0.5194, 0.8152], ["Sr", 0.9145, 0.2688, 0.8746], ["O", 0.6967, 0.1745, 0.8469], ["Sr", 0.8794, 0.9179, 0.699], ["Sr", 0.2865, 0.1743, 0.7933], ["Sr", 0.497, 0.0176, 0.6217], ["O", 0.3556, 0.8517, 0.7147], ["O", 0.9335, 0.9547, 0.9627], ["O", 0.2356, 0.8735, 0.6056], ["Sr", 0.018, 0.8243, 0.9345], ["O", 0.0062, 0.1259, 0.8637], ["O", 0.7453, 0.8149, 0.658], ["O", 0.7381, 0.6749, 0.7838], ["Sr", 0.8679, 0.5703, 0.7541], ["Sr", 0.2468, 0.269, 0.8706], ["Y", 0.9066, 0.9145, 0.8753], ["O", 0.3491, 0.4486, 0.6661], ["Y", 0.8368, 0.2428, 0.7182], ["Sr", 0.2366, 0.9305, 0.873], ["O", 0.4492, 0.3661, 0.9077], ["Sr", 0.6716, 0.8315, 0.808], ["Sr", 0.0168, 0.1598, 0.9322], ["O", 0.4387, 0.3414, 0.7542], ["O", 0.7719, 0.0491, 0.9117], ["Sr", 0.5859, 0.9405, 0.8758], ["Y", 0.6831, 0.1624, 0.9352], ["Sr", 0.985, 0.7909, 0.802], ["Sr", 0.3504, 0.4924, 0.9362], ["Y", 0.4876, 0.0053, 0.6838], ["Y", 0.9344, 0.6005, 0.6848], ["Sr", 0.6861, 0.4952, 0.9326], ["Sr", 0.1198, 0.4845, 0.7547], ["Sr", 0.2515, 0.6074, 0.817], ["O", 0.5607, 0.5785, 0.9631], ["Sr", 0.2628, 0.6236, 0.6919], ["O", 0.2863, 0.5977, 0.6069], ["Sr", 0.346, 0.1597, 0.9369], ["O", 0.5745, 0.5453, 0.6082], ["O", 0.0008, 0.8049, 0.8524], ["O", 0.6393, 0.8932, 0.6066], ["Y", 0.3543, 0.8332, 0.9358], ["O", 0.3467, 0.5176, 0.854], ["O", 0.0597, 0.0139, 0.7773], ["O", 0.1625, 0.7208, 0.9094], ["O", 0.1364, 0.0375, 0.9066], ["Y", 0.9065, 0.5782, 0.8575], ["O", 0.0582, 0.51, 0.8561], ["Sr", 0.4815, 0.033, 0.8168], ["O", 0.7068, 0.1211, 0.6564], ["O", 0.2171, 0.2877, 0.9638], ["Y", 0.8321, 0.3467, 0.6353], ["O", 0.7591, 0.4749, 0.6579], ["O", 0.0226, 0.316, 0.7924], ["O", 0.7936, 0.7458, 0.9095], ["O", 0.4526, 0.7298, 0.9096], ["O", 0.2289, 0.9023, 0.9625], ["O", 0.8729, 0.2364, 0.9623], ["O", 0.0239, 0.1121, 0.6623], ["Y", 0.8281, 0.0167, 0.6367], ["Y", 0.9353, 0.1157, 0.7678], ["Sr", 0.5698, 0.6098, 0.8787], ["Sr", 0.5358, 0.9211, 0.7509], ["O", 0.0365, 0.2517, 0.7325], ["O", 0.3045, 0.2127, 0.6083], ["O", 0.5987, 0.268, 0.7978], ["O", 0.9356, 0.7423, 0.7166], ["O", 0.0491, 0.4845, 0.6567], ["Sr", 0.0151, 0.4936, 0.9373], ["Sr", 0.5017, 0.68, 0.6384], ["Sr", 0.1566, 0.3413, 0.6367], ["O", 0.8938, 0.6173, 0.964], ["O", 0.3522, 0.1412, 0.8423], ["O", 0.6007, 0.2802, 0.9621], ["O", 0.7971, 0.3199, 0.7573], ["O", 0.4668, 0.0457, 0.9106], ["Sr", 0.1639, 0.0091, 0.6393], ["O", 0.9664, 0.5382, 0.606], ["Y", 0.5569, 0.2314, 0.7546], ["O", 0.7053, 0.8297, 0.8553], ["Sr", 0.6892, 0.8348, 0.9403], ["Sr", 0.8249, 0.6909, 0.6285], ["Sr", 0.1861, 0.8767, 0.7412], ["O", 0.7767, 0.0103, 0.7319], ["O", 0.2778, 0.6401, 0.9626], ["O", 0.3223, 0.5315, 0.7282], ["O", 0.9512, 0.9427, 0.6079]]}, "structure_after_r2scan": {"lattice_angstrom": [[9.567, 5.524, 0.0], [-9.567, 5.524, 0.0], [0.0, 0.0, 49.251]], "sites_fractional": [["Ga", 0.9943, 0.507, 0.5711], ["Ga", 0.1755, 0.84, 0.5704], ["Ga", 0.9883, 0.9915, 0.5725], ["Ga", 0.1673, 0.3348, 0.564], ["Ga", 0.3216, 0.6546, 0.5716], ["Ga", 0.3274, 0.1783, 0.5734], ["Ga", 0.5095, 0.5053, 0.5733], ["Ga", 0.6626, 0.8448, 0.5724], ["Ga", 0.4993, 0.9996, 0.5599], ["Ga", 0.6575, 0.3258, 0.5722], ["Ga", 0.8322, 0.667, 0.5619], ["Ga", 0.8418, 0.1724, 0.5725], ["N", 0.164, 0.6681, 0.5566], ["N", 0.3363, 0.0132, 0.5564], ["N", 0.1552, 0.1604, 0.5569], ["N", 0.3397, 0.4987, 0.5568], ["N", 0.4884, 0.825, 0.5562], ["N", 0.4982, 0.3356, 0.5578], ["N", 0.6683, 0.6781, 0.5571], ["N", 0.8312, 0.0038, 0.5572], ["N", 0.6721, 0.1671, 0.5567], ["N", 0.822, 0.4937, 0.556], ["N", 0.0042, 0.8341, 0.5567], ["N", 0.0021, 0.3426, 0.5569], ["Ga", 0.1665, 0.6667, 0.5176], ["Ga", 0.3311, 0.0023, 0.5166], ["Ga", 0.1651, 0.1642, 0.5172], ["Ga", 0.336, 0.5011, 0.5171], ["Ga", 0.4986, 0.8291, 0.5165], ["Ga", 0.4996, 0.3337, 0.5184], ["Ga", 0.6643, 0.668, 0.5171], ["Ga", 0.8332, 0.0007, 0.5181], ["Ga", 0.6709, 0.17, 0.5167], ["Ga", 0.8318, 0.4972, 0.5165], ["Ga", 0.0025, 0.8357, 0.5168], ["Ga", 0.999, 0.3345, 0.5171], ["N", 0.0, 0.5, 0.504], ["N", 0.1667, 0.8333, 0.504], ["N", 0.0, 0.0, 0.504], ["N", 0.1667, 0.3333, 0.504], ["N", 0.3333, 0.6667, 0.504], ["N", 0.3333, 0.1667, 0.504], ["N", 0.5, 0.5, 0.504], ["N", 0.6667, 0.8333, 0.504], ["N", 0.5, 0.0, 0.504], ["N", 0.6667, 0.3333, 0.504], ["N", 0.8333, 0.6667, 0.504], ["N", 0.8333, 0.1667, 0.504], ["Ga", 0.0, 0.5, 0.4642], ["Ga", 0.1667, 0.8333, 0.4642], ["Ga", 0.0, 0.0, 0.4642], ["Ga", 0.1667, 0.3333, 0.4642], ["Ga", 0.3333, 0.6667, 0.4642], ["Ga", 0.3333, 0.1667, 0.4642], ["Ga", 0.5, 0.5, 0.4642], ["Ga", 0.6667, 0.8333, 0.4642], ["Ga", 0.5, 0.0, 0.4642], ["Ga", 0.6667, 0.3333, 0.4642], ["Ga", 0.8333, 0.6667, 0.4642], ["Ga", 0.8333, 0.1667, 0.4642], ["N", 0.1667, 0.6667, 0.4512], ["N", 0.3333, 1.0, 0.4512], ["N", 0.1667, 0.1667, 0.4512], ["N", 0.3333, 0.5, 0.4512], ["N", 0.5, 0.8333, 0.4512], ["N", 0.5, 0.3333, 0.4512], ["N", 0.6667, 0.6667, 0.4512], ["N", 0.8333, 1.0, 0.4512], ["N", 0.6667, 0.1667, 0.4512], ["N", 0.8333, 0.5, 0.4512], ["N", 0.0, 0.8333, 0.4512], ["N", 1.0, 0.3333, 0.4512], ["Ga", 0.1667, 0.6667, 0.4115], ["Ga", 0.3333, 1.0, 0.4115], ["Ga", 0.1667, 0.1667, 0.4115], ["Ga", 0.3333, 0.5, 0.4115], ["Ga", 0.5, 0.8333, 0.4115], ["Ga", 0.5, 0.3333, 0.4115], ["Ga", 0.6667, 0.6667, 0.4115], ["Ga", 0.8333, 1.0, 0.4115], ["Ga", 0.6667, 0.1667, 0.4115], ["Ga", 0.8333, 0.5, 0.4115], ["Ga", 0.0, 0.8333, 0.4115], ["Ga", 1.0, 0.3333, 0.4115], ["N", 0.0, 0.5, 0.3985], ["N", 0.1667, 0.8333, 0.3985], ["N", 0.0, 0.0, 0.3985], ["N", 0.1667, 0.3333, 0.3985], ["N", 0.3333, 0.6667, 0.3985], ["N", 0.3333, 0.1667, 0.3985], ["N", 0.5, 0.5, 0.3985], ["N", 0.6667, 0.8333, 0.3985], ["N", 0.5, 0.0, 0.3985], ["N", 0.6667, 0.3333, 0.3985], ["N", 0.8333, 0.6667, 0.3985], ["N", 0.8333, 0.1667, 0.3985], ["Ga", 0.0, 0.5, 0.3588], ["Ga", 0.1667, 0.8333, 0.3588], ["Ga", 0.0, 0.0, 0.3588], ["Ga", 0.1667, 0.3333, 0.3588], ["Ga", 0.3333, 0.6667, 0.3588], ["Ga", 0.3333, 0.1667, 0.3588], ["Ga", 0.5, 0.5, 0.3588], ["Ga", 0.6667, 0.8333, 0.3588], ["Ga", 0.5, 0.0, 0.3588], ["Ga", 0.6667, 0.3333, 0.3588], ["Ga", 0.8333, 0.6667, 0.3588], ["Ga", 0.8333, 0.1667, 0.3588], ["N", 0.1667, 0.6667, 0.3458], ["N", 0.3333, 1.0, 0.3458], ["N", 0.1667, 0.1667, 0.3458], ["N", 0.3333, 0.5, 0.3458], ["N", 0.5, 0.8333, 0.3458], ["N", 0.5, 0.3333, 0.3458], ["N", 0.6667, 0.6667, 0.3458], ["N", 0.8333, 1.0, 0.3458], ["N", 0.6667, 0.1667, 0.3458], ["N", 0.8333, 0.5, 0.3458], ["N", 0.0, 0.8333, 0.3458], ["N", 1.0, 0.3333, 0.3458], ["H", 0.3333, 1.0, 0.325], ["H", 0.1667, 0.1667, 0.325], ["H", 0.3333, 0.5, 0.325], ["H", 0.5, 0.8333, 0.325], ["H", 0.6667, 0.6667, 0.325], ["H", 0.6667, 0.1667, 0.325], ["H", 0.8333, 0.5, 0.325], ["H", 0.0, 0.8333, 0.325], ["H", 1.0, 0.3333, 0.325], ["Ga", 0.9983, 0.4996, 0.0063], ["Ga", 0.1737, 0.8423, 0.9977], ["Ga", 0.988, 0.9888, 0.9975], ["Ga", 0.1744, 0.3242, 0.9978], ["Ga", 0.323, 0.6575, 0.9983], ["Ga", 0.3333, 0.1661, 0.0067], ["Ga", 0.5081, 0.5116, 0.9977], ["Ga", 0.6684, 0.832, 0.0075], ["Ga", 0.5083, 0.9948, 0.998], ["Ga", 0.6546, 0.3212, 0.9974], ["Ga", 0.843, 0.658, 0.9973], ["Ga", 0.8381, 0.1767, 0.9975], ["N", 0.1645, 0.6711, 0.0133], ["N", 0.3444, 0.0025, 0.0131], ["N", 0.1587, 0.1529, 0.0136], ["N", 0.3347, 0.4975, 0.012], ["N", 0.4942, 0.8225, 0.0133], ["N", 0.4987, 0.339, 0.0128], ["N", 0.6799, 0.669, 0.0133], ["N", 0.8322, 0.0065, 0.0131], ["N", 0.6677, 0.164, 0.0125], ["N", 0.8239, 0.4858, 0.0137], ["N", 0.002, 0.8304, 0.0119], ["N", 0.0106, 0.3357, 0.0125], ["Ga", 0.1678, 0.6691, 0.0529], ["Ga", 0.3348, 0.9986, 0.0529], ["Ga", 0.1638, 0.1648, 0.053], ["Ga", 0.3335, 0.4996, 0.0515], ["Ga", 0.4973, 0.832, 0.053], ["Ga", 0.5019, 0.3362, 0.0527], ["Ga", 0.6686, 0.6649, 0.0529], ["Ga", 0.8354, 0.0033, 0.0529], ["Ga", 0.6669, 0.1666, 0.0517], ["Ga", 0.8302, 0.4982, 0.053], ["Ga", 0.0002, 0.8329, 0.0514], ["Ga", 0.0015, 0.332, 0.0525], ["N", 0.0, 0.5, 0.0657], ["N", 0.1667, 0.8333, 0.0657], ["N", 0.0, 0.0, 0.0657], ["N", 0.1667, 0.3333, 0.0657], ["N", 0.3333, 0.6667, 0.0657], ["N", 0.3333, 0.1667, 0.0657], ["N", 0.5, 0.5, 0.0657], ["N", 0.6667, 0.8333, 0.0657], ["N", 0.5, 0.0, 0.0657], ["N", 0.6667, 0.3333, 0.0657], ["N", 0.8333, 0.6667, 0.0657], ["N", 0.8333, 0.1667, 0.0657], ["Ga", 0.0, 0.5, 0.1055], ["Ga", 0.1667, 0.8333, 0.1055], ["Ga", 0.0, 0.0, 0.1055], ["Ga", 0.1667, 0.3333, 0.1055], ["Ga", 0.3333, 0.6667, 0.1055], ["Ga", 0.3333, 0.1667, 0.1055], ["Ga", 0.5, 0.5, 0.1055], ["Ga", 0.6667, 0.8333, 0.1055], ["Ga", 0.5, 0.0, 0.1055], ["Ga", 0.6667, 0.3333, 0.1055], ["Ga", 0.8333, 0.6667, 0.1055], ["Ga", 0.8333, 0.1667, 0.1055], ["N", 0.1667, 0.6667, 0.1185], ["N", 0.3333, 1.0, 0.1185], ["N", 0.1667, 0.1667, 0.1185], ["N", 0.3333, 0.5, 0.1185], ["N", 0.5, 0.8333, 0.1185], ["N", 0.5, 0.3333, 0.1185], ["N", 0.6667, 0.6667, 0.1185], ["N", 0.8333, 1.0, 0.1185], ["N", 0.6667, 0.1667, 0.1185], ["N", 0.8333, 0.5, 0.1185], ["N", 0.0, 0.8333, 0.1185], ["N", 1.0, 0.3333, 0.1185], ["Ga", 0.1667, 0.6667, 0.1582], ["Ga", 0.3333, 1.0, 0.1582], ["Ga", 0.1667, 0.1667, 0.1582], ["Ga", 0.3333, 0.5, 0.1582], ["Ga", 0.5, 0.8333, 0.1582], ["Ga", 0.5, 0.3333, 0.1582], ["Ga", 0.6667, 0.6667, 0.1582], ["Ga", 0.8333, 1.0, 0.1582], ["Ga", 0.6667, 0.1667, 0.1582], ["Ga", 0.8333, 0.5, 0.1582], ["Ga", 0.0, 0.8333, 0.1582], ["Ga", 1.0, 0.3333, 0.1582], ["N", 0.0, 0.5, 0.1712], ["N", 0.1667, 0.8333, 0.1712], ["N", 0.0, 0.0, 0.1712], ["N", 0.1667, 0.3333, 0.1712], ["N", 0.3333, 0.6667, 0.1712], ["N", 0.3333, 0.1667, 0.1712], ["N", 0.5, 0.5, 0.1712], ["N", 0.6667, 0.8333, 0.1712], ["N", 0.5, 0.0, 0.1712], ["N", 0.6667, 0.3333, 0.1712], ["N", 0.8333, 0.6667, 0.1712], ["N", 0.8333, 0.1667, 0.1712], ["Ga", 0.0, 0.5, 0.2109], ["Ga", 0.1667, 0.8333, 0.2109], ["Ga", 0.0, 0.0, 0.2109], ["Ga", 0.1667, 0.3333, 0.2109], ["Ga", 0.3333, 0.6667, 0.2109], ["Ga", 0.3333, 0.1667, 0.2109], ["Ga", 0.5, 0.5, 0.2109], ["Ga", 0.6667, 0.8333, 0.2109], ["Ga", 0.5, 0.0, 0.2109], ["Ga", 0.6667, 0.3333, 0.2109], ["Ga", 0.8333, 0.6667, 0.2109], ["Ga", 0.8333, 0.1667, 0.2109], ["N", 0.1667, 0.6667, 0.2239], ["N", 0.3333, 1.0, 0.2239], ["N", 0.1667, 0.1667, 0.2239], ["N", 0.3333, 0.5, 0.2239], ["N", 0.5, 0.8333, 0.2239], ["N", 0.5, 0.3333, 0.2239], ["N", 0.6667, 0.6667, 0.2239], ["N", 0.8333, 1.0, 0.2239], ["N", 0.6667, 0.1667, 0.2239], ["N", 0.8333, 0.5, 0.2239], ["N", 0.0, 0.8333, 0.2239], ["N", 1.0, 0.3333, 0.2239], ["H", 0.3333, 1.0, 0.2446], ["H", 0.1667, 0.1667, 0.2446], ["H", 0.3333, 0.5, 0.2446], ["H", 0.5, 0.8333, 0.2446], ["H", 0.6667, 0.6667, 0.2446], ["H", 0.6667, 0.1667, 0.2446], ["H", 0.8333, 0.5, 0.2446], ["H", 0.0, 0.8333, 0.2446], ["H", 1.0, 0.3333, 0.2446], ["O", 0.0634, 0.6719, 0.7718], ["O", 0.6619, 0.4841, 0.8615], ["Sr", 0.4842, 0.5642, 0.7553], ["Sr", 0.4909, 0.3405, 0.6427], ["O", 0.9435, 0.4609, 0.7146], ["Sr", 0.5462, 0.2489, 0.8749], ["O", 0.7751, 0.3505, 0.9095], ["Y", 0.2298, 0.6007, 0.8805], ["O", 0.3902, 0.0941, 0.6589], ["O", 0.3321, 0.8019, 0.8508], ["Y", 0.1574, 0.677, 0.6311], ["Sr", 0.2326, 0.2959, 0.7113], ["O", 0.5741, 0.1291, 0.7178], ["O", 0.8923, 0.208, 0.6084], ["O", 0.0351, 0.7529, 0.6539], ["O", 0.5393, 0.9611, 0.9628], ["Y", 0.7823, 0.2706, 0.8039], ["O", 0.6362, 0.2748, 0.6078], ["O", 0.3704, 0.7987, 0.6541], ["Sr", 0.6009, 0.4574, 0.8149], ["O", 0.3594, 0.014, 0.7704], ["O", 0.1216, 0.4018, 0.9078], ["O", 0.4243, 0.6979, 0.7855], ["O", 0.692, 0.0368, 0.7903], ["O", 0.8363, 0.5016, 0.8156], ["Sr", 0.8956, 0.2614, 0.8738], ["O", 0.6747, 0.164, 0.8468], ["Sr", 0.8606, 0.9087, 0.7002], ["Sr", 0.2564, 0.1524, 0.7933], ["Sr", 0.4889, 0.0131, 0.6224], ["O", 0.3291, 0.8342, 0.7139], ["O", 0.9224, 0.9498, 0.9629], ["O", 0.2288, 0.8693, 0.6056], ["Sr", 0.0053, 0.8188, 0.9341], ["O", 0.9882, 0.1175, 0.866], ["O", 0.7335, 0.8093, 0.658], ["O", 0.7053, 0.6519, 0.7834], ["Sr", 0.8367, 0.5512, 0.7528], ["Sr", 0.2293, 0.2611, 0.8708], ["Y", 0.886, 0.9033, 0.8747], ["O", 0.3388, 0.4431, 0.6663], ["Y", 0.806, 0.2231, 0.7182], ["Sr", 0.2137, 0.9186, 0.8723], ["O", 0.4333, 0.3605, 0.9079], ["Sr", 0.6441, 0.8132, 0.808], ["Sr", 0.0026, 0.1534, 0.9306], ["O", 0.3988, 0.3128, 0.753], ["O", 0.7546, 0.0422, 0.9117], ["Sr", 0.5684, 0.9337, 0.8755], ["Y", 0.6689, 0.156, 0.9349], ["Sr", 0.9525, 0.7699, 0.8012], ["Sr", 0.3361, 0.4868, 0.936], ["Y", 0.4653, 0.9896, 0.6842], ["Y", 0.9233, 0.5917, 0.6847], ["Sr", 0.6718, 0.4888, 0.9316], ["Sr", 0.0847, 0.4622, 0.7543], ["Sr", 0.2262, 0.5982, 0.8169], ["O", 0.5498, 0.5747, 0.9629], ["Sr", 0.2496, 0.6084, 0.6916], ["O", 0.2772, 0.5918, 0.6064], ["Sr", 0.3301, 0.152, 0.9363], ["O", 0.5665, 0.5404, 0.6083], ["O", 0.9769, 0.7921, 0.8518], ["O", 0.6322, 0.8885, 0.6065], ["Y", 0.3418, 0.8279, 0.9354], ["O", 0.3265, 0.5086, 0.8538], ["O", 0.0264, 0.9947, 0.7777], ["O", 0.1495, 0.7154, 0.9098], ["O", 0.1241, 0.0304, 0.9067], ["Y", 0.883, 0.5658, 0.857], ["O", 0.0395, 0.5043, 0.8568], ["Sr", 0.4583, 0.018, 0.8166], ["O", 0.6971, 0.1153, 0.6564], ["O", 0.2034, 0.2813, 0.9635], ["Y", 0.8225, 0.3406, 0.6356], ["O", 0.7491, 0.4684, 0.6574], ["O", 0.9892, 0.2937, 0.7921], ["O", 0.7799, 0.7402, 0.9091], ["O", 0.4369, 0.7228, 0.9094], ["O", 0.2181, 0.8989, 0.9625], ["O", 0.8624, 0.2328, 0.962], ["O", 0.013, 0.1029, 0.6623], ["Y", 0.8176, 0.011, 0.6372], ["Y", 0.9029, 0.0963, 0.7678], ["Sr", 0.5495, 0.6012, 0.8784], ["Sr", 0.5069, 0.9012, 0.7512], ["O", 0.0055, 0.2286, 0.7321], ["O", 0.2949, 0.2102, 0.608], ["O", 0.5686, 0.251, 0.7973], ["O", 0.9164, 0.7294, 0.7159], ["O", 0.0407, 0.4801, 0.6567], ["Sr", 0.9987, 0.4864, 0.936], ["Sr", 0.491, 0.6735, 0.6386], ["Sr", 0.1451, 0.333, 0.6376], ["O", 0.8814, 0.6119, 0.9637], ["O", 0.3309, 0.1317, 0.8427], ["O", 0.5912, 0.2765, 0.9624], ["O", 0.7685, 0.3011, 0.757], ["O", 0.454, 0.0394, 0.911], ["Sr", 0.1525, 0.0015, 0.6396], ["O", 0.9583, 0.5332, 0.6058], ["Y", 0.5258, 0.2121, 0.7545], ["O", 0.6858, 0.8213, 0.8551], ["Sr", 0.6734, 0.8284, 0.9394], ["Sr", 0.8142, 0.6849, 0.6294], ["Sr", 0.1603, 0.8585, 0.7412], ["O", 0.7442, 0.9918, 0.7314], ["O", 0.2704, 0.6375, 0.9629], ["O", 0.2904, 0.5106, 0.729], ["O", 0.942, 0.9365, 0.6076]]}, "definitions": "The barrier for holes is the channel's valence edge less the insulator's, and that for electrons is the insulator's conduction edge less the channel's. By our own rule, the glass's valence edge passes over one filled level for every 20 anions, which in oxides usually puts it 0.2 to 0.7 eV under the highest, and with nitrogen can put it further. Its conduction edge passes over up to as many empty levels that are spread over fewer than ten atoms.", "run_times": ["r²SCAN and HSE06 on the channel's crystal (4 atoms): 11 s on 16 vCPUs (Intel Xeon).", "melt, quench and vibrations of the glass with PET-MAD, 6 runs (101 atoms): 1,297 to 1,345 s each on 4 vCPUs (AMD EPYC).", "r²SCAN relaxation of the glass in the DFT code, 6 runs (101 atoms): 209 to 614 s each on 16 vCPUs (AMD EPYC, Intel Xeon).", "levels of the glass in the DFT code, once with HSE06 and twice with dielectric-dependent PBE0, 6 runs (101 atoms): 263 to 509 s each on 16 vCPUs (AMD EPYC, Intel Xeon).", "melt and quench of the insulator on the channel with PET-MAD, 10 runs (278 atoms): 696 to 3,234 s each on 16 vCPUs (AMD EPYC, Intel Xeon).", "r²SCAN relaxation of the stack in the DFT code, 10 runs (368 atoms): 458 to 1,152 s each on 16 vCPUs (Intel Xeon)."]}